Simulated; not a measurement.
{"formula": "CeCrS3", "space_group": "Pnma", "property": "magnetic ground state among collinear orders", "method": {"name": "r²SCAN", "program": "dft", "known_error": "On compounds of Ce, Yb and the actinides in our tests, it told rightly whether a magnet has a net moment or is an antiferromagnet in 29 of 41, and gave moments to 30 of 43 that have no magnetic order."}, "notes": ["The moments are spins alone, and a site's is that within a sphere whose radius is about 0.4 of its atom's shortest bond.", "A label such as S1 counts that element's sites, in the structure's order.", "The measured crystal that matches it was made under high pressure, and may be only metastable at normal pressure.", "r²SCAN leaves the 4f electron of trivalent Ce at the Fermi level, which can make an insulator a metal. A partly filled 4f shell has several states in r²SCAN, and a calculation can end in one that is up to 0.1 eV per atom above the lowest.", "Beside the open 4f shell of trivalent Ce, Eu or Yb, the gap in r²SCAN usually opens at the 4f levels, and was 4 to 8 times too narrow in our tests on five oxides.", "The moment on Ce is the spin alone, without the orbital moment, which opposes the spin and is usually larger."], "caution": "Some of these results are doubtful; see the notes after them.", "structure": {"cell": {"a": 7.794, "b": 3.782, "c": 13.158}, "sites": [["Ce", "4c", 0.0878, 0.25, 0.1709], ["Cr", "4c", 0.3447, 0.25, 0.9478], ["S", "4c", 0.1966, 0.25, 0.789], ["S", "4c", 0.3355, 0.25, 0.505], ["S", "4c", 0.4834, 0.25, 0.1087]], "relaxed_in": "r²SCAN", "starting_structure": "a calculated one from the Materials Project"}, "values": {"magnetic_order": "ferrimagnetic", "kind_of_order_is_decided_in_this_method": true, "net_moment_μB_per_formula_unit": 0.5, "magnetisation_T": 0.06, "site_moments_μB": {"Ce": [0.98, -0.97], "Cr": [2.71, -2.71], "S1": 0.01, "S2": [0.03, -0.03], "S3": [0.04, -0.04]}, "list_of_orders_from_another_structure_or_filling": [{"order": "spins opposed in half of the Cr–Cr pairs at 3.44 Å, all of the Ce–Ce pairs at 4.43 Å and none of the Ce–Cr pairs at 3.57 Å", "energy_meV_per_magnetic_atom": -27}, {"order": "spins opposed in half of the Cr–Cr pairs at 3.44 Å, none of the Ce–Ce pairs at 4.43 Å and none of the Ce–Cr pairs at 3.57 Å", "energy_meV_per_magnetic_atom": -27}, {"order": "spins opposed in half of the Cr–Cr pairs at 3.44 Å, none of the Ce–Ce pairs at 4.43 Å and all of the Ce–Cr pairs at 3.57 Å", "energy_meV_per_magnetic_atom": -26}, {"order": "the ground state's order (spins opposed in all of the Cr–Cr pairs at 3.44 Å, half of the Ce–Ce pairs at 4.43 Å and 3/4 of the Ce–Cr pairs at 3.57 Å)", "energy_meV_per_magnetic_atom": -21}, {"order": "Ce opposed to Cr (spins opposed in none of the Cr–Cr pairs at 3.44 Å, none of the Ce–Ce pairs at 4.43 Å and all of the Ce–Cr pairs at 3.57 Å)", "energy_meV_per_magnetic_atom": -0.3}, {"order": "parallel spins", "energy_meV_per_magnetic_atom": 0}]}, "ground_state": {"method": "r²SCAN", "program": "dft", "energy_above_hull_meV_per_atom": 0}, "notes_on_the_results": {"notes": ["By their coarse meshes of k-points, the list's energies can be several meV off.", "Cr spins are opposed in all of the Cr–Cr pairs at 3.36 Å and in none at 3.78 Å. Ce spins are parallel out to 3.78 Å, and opposed in half of the Ce–Ce pairs at 4.42 Å and in half at 5.07 Å.", "This is the lowest state found from 55 collinear starts. The list's distances and energies, per Ce or Cr atom, are from rougher runs with fewer k-points, on the structure to which parallel spins first relaxed. With the two compared states relaxed and with the full k-points, this state lies 2.7 meV per Ce or Cr atom below parallel spins. The order that is lowest in the list ends 13.9 meV per Ce or Cr atom above this one. The list leaves out further states, from −26 up.", "Parallel spins gain 41 meV per Ce or Cr atom by a distortion that changes the crystal's symmetry, to which an opposed order led, and the comparison allows for that. Much of that gain may come from another filling of the f orbitals, and not from the atoms' moves.", "The list is from before parallel spins gained 41 meV per Ce or Cr atom, so its differences hold much of that gain, and aren't couplings of the spins."]}}